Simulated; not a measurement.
{"formula": "IrTaO4", "space_group": "I4_1md", "property": "lattice thermal conductivity", "of": {"temperature_K": 600}, "method": {"name": "the phonons' Boltzmann equation with three-phonon, four-phonon and isotope scattering, and wave-like tunnelling between branches, on forces from r²SCAN", "program": "The DFT code, phono3py 4.13 and FourPhonon 1.3, with our own scripts for the force constants", "known_error": "In our test of r²SCAN near 300 K on 44 crystals that are bonded in three dimensions, it lay typically 13% above single crystals' measured values and 50% above polycrystals', and one in ten was off by a factor of 2."}, "notes": ["The crystal is taken as perfectly ordered, and any mixing of its elements on one kind of site, as in a solid solution, would usually lower the conductivity, and greatly if their masses differ widely.", "The conductivity is a mean over directions, for the perfect lattice as it is at 0 K, whether or not that survives to this temperature.", "The force constants were fitted to the forces in 118 randomly displaced supercells, with Born charges found by perturbation theory with r²SCAN.", "The strongest bonds set the cubic forces' share, which says little of a loosely held atom.", "The carriers' medians are weighted by the heat that each mode carries, and that of the free path needn't be the product of the other two. These medians follow whichever modes still carry the heat, so more scattering can raise them.", "Branches are counted from the lowest at each wavevector.", "The phonons' mesh has 686 wavevectors, and a listed mode's share of the heat is that of all its equivalent wavevectors together. The modes nearest Γ also stand for the longer waves that the mesh misses, so their shares, and those of the lowest frequencies, depend on the mesh.", "Tunnelling between branches is in the conductivity, and is left out of the shares of the heat and of the medians.", "The grains' walls are taken to scatter every phonon. The values by axis within one grain have the bulk crystal's tunnelling.", "Wavevectors q are in the reciprocal axes of the conventional cell.", "The values leave out spin–orbit coupling.", "The remaining notes are on the crystal's structure and ground state.", "In our tests on compounds of Rh, Ir, Pd, Pt or Au with oxygen or a halogen, the gap in r²SCAN was typically 30 to 50% narrower than HSE06's, which may itself be too wide.", "With spin–orbit coupling a gap in r²SCAN is usually too narrow, so it needn't be nearer the real one than the gap without."], "values": {"conductivity_W_per_m_K": 6.5, "conductivity_by_axis_W_per_m_K": {"a": 6.8, "b": 6.8, "c": 5.8}, "isotopically_pure_conductivity_W_per_m_K": 6.5, "conductivity_in_100_nm_grains_W_per_m_K": 4.5, "conductivity_by_axis_within_one_100_nm_grain_W_per_m_K": {"a": 4.7, "b": 4.7, "c": 4.1}, "frequency_below_which_heat_is_carried_in_100_nm_grains_cm-1": {"50%": 90, "90%": 253}, "percent_of_heat_by_the_lowest_three_branches_in_100_nm_grains": 56, "lattice_thermal_diffusivity_mm2_per_s": 2.0, "isochoric_heat_capacity_MJ_per_m3_K": 3.33, "heat_carriers": {"median_free_path_nm": 36, "median_speed_km_per_s": 2.8, "median_lifetime_ps": 8.4, "percent_of_heat_capacity_that_carries_half_the_heat": 0.65}, "frequency_below_which_heat_is_carried_cm-1": {"50%": 64, "90%": 196}, "percent_of_heat_by_frequency_cm-1": {"0 to 50": 35, "50 to 100": 33, "100 to 150": 15, "150 to 200": 7, "200 to 250": 3, "250 to 300": 3, "over 300": 4}, "percent_of_heat_by_branch": {"1": 27, "2": 23, "3": 19, "4": 6, "5": 5, "6": 3, "7 to 36": 17}, "modes_that_carry_the_most_heat": [{"branch": 1, "at": "q = (1/7, 0, 0)", "equivalent_wavevectors": 4, "frequency_cm-1": 13, "speed_km_per_s": 1.8, "lifetime_ps": 350, "percent_of_heat": 6.2}, {"branch": 2, "at": "q = (1/7, 0, 0)", "equivalent_wavevectors": 4, "frequency_cm-1": 21, "speed_km_per_s": 2.9, "lifetime_ps": 110, "percent_of_heat": 4.8}, {"branch": 3, "at": "q = (1/7, 0, 1/7)", "equivalent_wavevectors": 8, "frequency_cm-1": 66, "speed_km_per_s": 6.1, "lifetime_ps": 10, "percent_of_heat": 3.8}, {"branch": 1, "at": "q = (1/7, 0, 1/7)", "equivalent_wavevectors": 8, "frequency_cm-1": 27, "speed_km_per_s": 2.7, "lifetime_ps": 49, "percent_of_heat": 3.6}, {"branch": 3, "at": "q = (1/7, 0, 0)", "equivalent_wavevectors": 4, "frequency_cm-1": 50, "speed_km_per_s": 7.0, "lifetime_ps": 14, "percent_of_heat": 3.5}, {"branch": 3, "at": "q = (1/7, 1/7, 0)", "equivalent_wavevectors": 4, "frequency_cm-1": 54, "speed_km_per_s": 5.3, "lifetime_ps": 19, "percent_of_heat": 2.5}, {"branch": 3, "at": "q = (0, 0, 1/7)", "equivalent_wavevectors": 2, "frequency_cm-1": 47, "speed_km_per_s": 5.7, "lifetime_ps": 23, "percent_of_heat": 2.4}, {"branch": 2, "at": "q = (2/7, 1/7, 0)", "equivalent_wavevectors": 8, "frequency_cm-1": 56, "speed_km_per_s": 6.0, "lifetime_ps": 8.6, "percent_of_heat": 2.3}], "heat_capacity_weighted_anharmonic_linewidth_percent_of_frequency": 2.8, "cubic_forces_at_classical_thermal_displacements_percent_of_harmonic": 19, "four_phonon_percent_of_heat_carrying_phonons_scattering": 9, "tunnelling_percent_of_conductivity": 10}, "structure": {"cell": {"a": 6.756, "c": 5.97}, "sites": [["Ir", "4a", 0, 0, 0], ["Ta", "4a", 0, 0, 0.4809], ["O", "8b", 0, 0.1978, 0.7387], ["O", "8b", 0, 0.2054, 0.2591]], "relaxed_in": "r²SCAN", "starting_structure": "a calculated one from the Alexandria database"}, "ground_state": {"method": "r²SCAN", "program": "dft", "energy_above_hull_meV_per_atom": 95, "magnetic_order": "none"}, "notes_on_the_results": {"notes": ["The conductivity would be 9% higher without four-phonon scattering, and 1% higher in the relaxation-time approximation.", "Our own correction for the longest sound waves, which phono3py's mesh samples poorly, gives 14% of the conductivity.", "Tunnelling isn't calculated again for the mean values without four-phonon scattering, with one isotope of each element and in grains, but is held at 0.66 W/(m K).", "By the fitted force constants, the lowest optical mode at Γ is 119 cm⁻¹, moving the atoms mostly perpendicular to c, with 45% of its kinetic energy on Ir, 43% on Ta and 12% on O; and the lowest mode of the waves that double the cell, at q = (1/2, 1/2, 0), is 64 cm⁻¹, with 71% of its kinetic energy on Ta and 22% on Ir.", "A separate calculation of its harmonic spectrum, by frozen waves, found no imaginary mode at its own wavevectors."]}, "run_times": {"this_property": ["Drawing of randomly displaced supercells: 2 s on 4 vCPUs (Intel Xeon).", "r²SCAN single point, 82 runs: from 9 s (48 atoms, 12 k-points) to 37 s (60 atoms, 9 k-points) on 16 vCPUs (AMD EPYC), summing to 19 min.", "r²SCAN single point, 40 runs: from 20 s (36 atoms, 12 k-points) to 51 s (48 atoms, 9 k-points) on 4 vCPUs (AMD EPYC), summing to 19 min.", "r²SCAN DFPT permittivity and Born charges with their ground state (12 atoms, 192 k-points, further k-points of its own for the field's response): 19 s on 16 vCPUs (AMD EPYC).", "phono3py and FourPhonon, phonon Boltzmann transport with three-phonon scattering and randomly sampled four-phonon processes, after a fit of force constants to given forces (12 atoms, 686 three-phonon q-points): 3.8 min on 16 vCPUs (AMD EPYC).", "Together these used 7.4 vCPU-hours."]}}